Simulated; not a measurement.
{"formula": "Th7Ru3", "space_group": "P6_3mc", "property": "Mössbauer parameters", "of": {"nucleus": "99Ru"}, "method": {"name": "r²SCAN", "program": "dft", "known_error": "In our tests its isomer shifts missed 11 measured ones by 0.06 mm/s on average, of a range of 1.9."}, "notes": ["The parameters are for atoms at rest. Velocities are for the γ ray of 89.4 keV. The coupling is eQVzz, for the excited level's tabulated quadrupole moment Q of +231 mb (Stone, IAEA, INDC(NDS)-0833, 2021).", "The isomer shift is against Ru metal, from the density at the nucleus by a straight line that is fitted to the measured shifts of 11 sites. Four of those are complex ions, which we calculated in salts of our own choice. We haven't compared this nucleus's calculated couplings with measured ones.", "Spin–orbit coupling is left out, which can move the gradients at and beside Th. In our tests it moved some heavy elements' by next to nothing, and Bi's in Bi₂Se₃ by over half.", "Where the asymmetry is near 1, the signs and Vzz's axis say little."], "caution": "The crystal's structure or ground state is in some doubt; see the notes after the results.", "values": {"sites": {"Ru": {"isomer_shift_mm_per_s": 0.21, "quadrupole_coupling_mm_per_s": 0.76, "Vzz_1e21_V_per_m2": 9.79, "asymmetry": 0.95, "Vzz_axis": "at 46° to its shortest bond (to Th)"}}}, "structure": {"cell": {"a": 9.904, "c": 6.376}, "sites": [["Th", "2b", "1/3", "2/3", 0], ["Th", "6c", 0.1253, 0.8747, 0.2179], ["Th", "6c", 0.4595, 0.5405, 0.5134], ["Ru", "6c", 0.1856, 0.8144, 0.7556]], "relaxed_in": "r²SCAN", "starting_structure": "a calculated one from the Materials Project"}, "ground_state": {"method": "r²SCAN", "program": "dft", "energy_above_hull_meV_per_atom": 0, "magnetic_order": "none"}, "notes_on_the_results": {"notes": ["By Löwdin's projections, Ru's d orbitals hold 7.41 electrons, and dxy + dx²−y² − (dxz + dyz)/2 − dz² is −0.01, with z along the axis of Vzz. These counts move charge from anions to cations, so they compare only between sites with like neighbours, and to about 0.03 electron. A positive imbalance makes Vzz more positive, but uneven p orbitals, which aren't counted, often outweigh it.", "The remaining notes are on the crystal's structure and ground state.", "Learned potentials relaxed some other structures of this formula and put them higher, and DFT didn't calculate them, so one may still be lower."]}, "run_times": {"this_property": ["r²SCAN single point with electric field gradients, 2 runs (20 atoms): 24 s (200 k-points) and 49 s (490 k-points) on 16 vCPUs (AMD EPYC).", "r²SCAN single point (20 atoms, 200 k-points): 34 s on 16 vCPUs (AMD EPYC).", "Together these used 29 vCPU-minutes."]}}